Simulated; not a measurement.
{"formula": "KPb2(CO3)2F", "space_group": "P6_3/mmc", "property": "lattice thermal conductivity", "of": {"temperature_K": 600}, "method": {"name": "the phonons' Boltzmann equation by relaxation times, with three-phonon and isotope scattering, and wave-like tunnelling between branches, on forces from r²SCAN+rVV10", "program": "The DFT code and phono3py 4.13, with our own scripts for the force constants", "known_error": "In our tests near 300 K, some in PBEsol, crystals that were too anharmonic for this method or had imaginary modes came out at 0.3 to 4 times the measured value."}, "notes": ["The vibrations are calculated without spin–orbit coupling, which can shift them with such heavy atoms.", "The remaining notes are on the crystal's structure and ground state.", "The gap in r²SCAN+rVV10 is typically 20 to 30% too narrow, by our tests.", "With spin–orbit coupling a gap in r²SCAN+rVV10 is usually too narrow, so it needn't be nearer the real one than the gap without."], "caution": "Some of these results are doubtful; see the notes after them.", "structure": {"cell": {"a": 5.272, "c": 13.755}, "sites": [["K", "2c", "1/3", "2/3", 0.25], ["Pb", "4f", "1/3", "2/3", 0.5803], ["C", "4e", 0, 0, 0.1057], ["O", "12k", 0.141, 0.282, 0.1052], ["F", "2d", "1/3", "2/3", 0.75]], "relaxed_in": "r²SCAN+rVV10", "starting_structure": "a measured one from the Crystallography Open Database"}, "values": {"conductivity_W_per_m_K": null}, "ground_state": {"method": "r²SCAN+rVV10", "program": "dft", "energy_above_hull_meV_per_atom": 0, "magnetic_order": "none"}, "notes_on_the_results": {"notes": ["The conductivity isn't settled, since the fitted force constants give imaginary phonons, among them one of 6i cm⁻¹ at K (in the Brillouin zone of P6_3/mmc), with 40% of its kinetic energy on Pb, 26% on O and 22% on K, which may be the fit's error or a real instability.", "With the imaginary modes simply left out, phono3py gives 0.92 W/(m K) at 600 K, as a mean over directions, with principal values from 0.69 to 1.0. That is by relaxation times and tunnelling, and without four-phonon scattering. It may be far off, and counts as no value. In our test in DFT, five real crystals with modes of up to 110i cm⁻¹ came out at 0.3 to 1.9 times their measured conductivities.", "A separate calculation of its harmonic spectrum, by frozen waves, found no imaginary mode at its own wavevectors."]}, "run_times": {"this_property": ["Drawing of randomly displaced supercells: 2 s on 4 vCPUs (AMD EPYC).", "r²SCAN+rVV10 single point, 50 runs: from 7 s (72 atoms, 3 k-points) to 37 s (120 atoms, 2×2×2 k-mesh) on 16 vCPUs (AMD EPYC), summing to 11 min.", "r²SCAN DFPT permittivity and Born charges with their ground state (24 atoms, 50 k-points, further k-points of its own for the field's response): 15 s on 16 vCPUs (AMD EPYC).", "phono3py, harmonic phonons, after a fit of force constants to given forces (24 atoms, 243 q-points): 34 s on 16 vCPUs (AMD EPYC).", "phono3py, phonon Boltzmann transport by relaxation times with three-phonon scattering, after a fit of force constants to given forces (24 atoms, 243 q-points): 78 s on 16 vCPUs (Intel Xeon).", "Together these used 3.6 vCPU-hours."]}}